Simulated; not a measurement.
{"formula": "SrRhGa4Ge2", "space_group": "P4/mmm", "property": "optical response and colour of a metal", "method": {"name": "r²SCAN", "program": "dft", "known_error": "In our tests on 21 metals, its reflectance near 633 nm missed the measured one by 4 percentage points in the median, but by 19 to 28 in copper, TiN and AuAl₂, and in an earlier test by 38 in VN."}, "notes": ["The spectrum is that of independent particles, without local fields or spin–orbit coupling. The free electrons' damping isn't calculated, but taken as 0.1 eV. The transitions between bands are smeared by 0.1 eV, and their lifetimes, which would smooth peaks and dips, are left out.", "A reflectance is a flat surface's at normal incidence, and the colour is that of its mirror reflection in daylight. They and ε are means over polarisations. The film is free-standing and has that mean ε, and the sunlight is AM1.5G. The sphere is far smaller than the wavelength, and a value for a range is a mean over photon energy.", "The lowest plasmon is taken as the first energy at which ε₁ rises through zero with an ε₂ under 2, or under 5 if that zero is sharp. The strongest peak of energy loss can lie far higher. Over 8 eV ε₁ often grazes zero, so the plasmon can be many eV wide, and another zero could have counted. Its energy hasn't been tested against measurement."], "structure": {"cell": {"a": 4.308, "c": 8.326}, "sites": [["Sr", "1a", 0, 0, 0], ["Rh", "1b", 0, 0, 0.5], ["Ga", "4i", 0, 0.5, 0.3365], ["Ge", "2h", 0.5, 0.5, 0.1495]], "relaxed_in": "r²SCAN", "starting_structure": "a calculated one, made by putting other elements into a structure from the Materials Project or the Crystallography Open Database and relaxing it with the learned potential PET-OMat"}, "values": {"unscreened_plasma_energy_of_free_electrons_eV": 4.37, "least_unscreened_plasma_energy_over_polarisations_eV": 3.76, "polarisation_of_plasmon_and_onset": "across c", "lowest_plasmon_eV": 14.38, "interband_onset_eV": null, "reflectance_percent": {"450 nm": 51, "550 nm": 56, "633 nm": 57, "650 nm": 58}, "permittivity_at_633_nm": {"ε1": -1.1, "ε2": 23}, "interband_ε2": {"0.5 eV": 63, "0.75 eV": 41, "1 eV": 32, "1.25 eV": 30, "1.5 eV": 26, "2 eV": 22, "3 eV": 17, "5 eV": 8.5}, "plasmonic_quality_−ε1/ε2_at_633_nm": 0.05, "colour_CIELAB": {"L*": 80, "a*": -1, "b*": 3, "C*": 3}, "sunlight_absorbed_by_an_opaque_piece_percent": 40, "daylight_through_a_10_nm_film_percent": 21, "width_of_hyperbolic_range_eV": 0.0, "absorption_of_a_small_sphere_in_water_um2_per_um3": {"400 to 700 nm": 14, "700 to 1350 nm": 4.9}, "mean_interband_ε2_from_800_to_2500_nm": 36}, "ground_state": {"method": "r²SCAN", "program": "dft", "energy_above_hull_meV_per_atom": 27, "magnetic_order": "none"}, "notes_on_the_results": {"notes": ["The free electrons' plasma energy is 4.37 eV (4.6 across c and 3.8 along c). The plasmon is given for light polarised across c, where the crystal conducts best. That polarisation's ε₁ first rises through zero at 2.84 eV, but with an ε₂ of 13 that is too damped to count as a plasmon. The lowest zero that is sharp, or has little loss, is the plasmon at 14.38 eV.", "For light polarised across c, the ε₂ of the transitions between bands is already over 1 at 0.3 eV, the lowest energy that is looked at, so no onset is given. A clear window, in which it stays under 1 just above the plasmon, is looked for only where the plasmon lies under 5 eV.", "At 633 nm, by axis, ε is −3.1 + 21i across c and 3.0 + 28i along c.", "The absorption of a small sphere of it in water has no strong, clear peak between 0.5 and 5 eV, but rises to 59 μm² per μm³ by 5 eV. The sphere's plasmon needs ε₁ near −3.5 and a small ε₂.", "From 1.02 eV to 2.80 eV, ε₁ is negative for one polarisation and positive for another, and that is the widest of several such stretches. But to count as hyperbolic it has to be larger in size than ε₂ in both, and no such range is 0.05 eV wide. Within that stretch it comes nearest at 1.48 eV, where ε is −7.1 + 27i across c and 8.5 + 27i along c."]}, "run_times": {"this_property": ["r²SCAN single point with independent-particle optics (8 atoms, 384 k-points, 192-point k-mesh for the optics, 110 bands, k·p interpolation between the k-points): 85 s on 4 vCPUs (AMD EPYC)."]}}